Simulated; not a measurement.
{"material": "amorphous In₆₁Ga₂₉Sn₁₀ oxide", "family": "amorphous oxide semiconductors", "design": {"base": "In", "second": "Ga", "second_percent": 29, "third": "Sn", "third_percent": 10, "fourth": null, "fourth_percent": 0}, "nominal_atomic_percent": {"Ga": 11.37, "In": 23.92, "O": 60.78, "Sn": 3.92}, "method": "One cell of this glass, which learned potentials quenched from the melt and DFT then relaxed. One cell's values scatter about the glass's. Springs kept the hot anions from pairing. So fast a quench leaves more disorder than a real glass has, and the composition may really crystallise or unmix. VASP then calculated the cells in r²SCAN+rVV10 at one k-point, without spin. A cell counts as relaxed if no force is over 0.15 eV/Å. A learned potential proposes how the ions follow a strain or a field, and directions in which it slides are pinned. That can leave one cell's modulus a fifth too high. The moduli are Voigt's averages, an upper bound. Neighbours are counted within 1.32 times the cation's usual distance to its three nearest anions, and their means are over the cations. The mean bond length averages each kind of bond's median. The formation energy is from the elements' crystals and molecules, whose runs had their own cutoff and k-meshes, with no correction. The electrons' responses are plain r²SCAN's. ε∞ is from our DFT code, by perturbation theory on a 3×3×3 mesh, with the cells as VASP had relaxed them. The ions' part of κ is VASP's, with Born charges from a finite field at one k-point. The spectrum is VASP's, of independent electrons on a 3×3×3 mesh, with the empty bands raised by HSE06's shift. Tauc's line is fitted where α is 30,000 to 200,000 per cm, and no gap is given where it ends well below the cells' lowest transitions. The index is at 633 nm, from our DFT code's ε∞, with that spectrum's dispersion.", "check_against_measurements": {"summary": "Against measurements on dense films and bulk glasses of oxides and oxynitrides, this method's mean error, and its root-mean-square error in a change, were: density 1% low and 5% (45 cases); Young's modulus 18% low and 21% (29 cases); index 1% high and 3% (34 cases); dielectric constant κ 3% low and 37% (76 cases); Tauc gap 13% low and 23% (31 cases, and 1 with no value). Over amorphous materials of all sorts, they were 1% high and 2% for 50 bond lengths, and 1% high and 13% for 53 coordination numbers. No formation energy or thermal conductivity was compared. Those cases had ε∞ from VASP's finite field at one k-point, so the index and κ with our DFT code's ε∞ haven't been compared with measurements.", "properties": {"density": {"bar": "met", "least_change_taken_as_resolved": "12%"}, "Young's modulus": {"bar": "missed, with an error in a change of 21% (23% among films), against a bar of 11% and 64% for predicting no change", "least_change_taken_as_resolved": "26%"}, "refractive index": {"bar": "missed, with an error in a change of 4.1% among films, against a bar of 3.5% and 19% for predicting no change", "least_change_taken_as_resolved": "7%"}, "dielectric constant κ": {"bar": "missed, with an error in a change of 37% (45% among films), against a bar of 15% and 90% for predicting no change", "least_change_taken_as_resolved": "57%"}, "mean bond length": {"bar": "missed, with an error in a change of 2.7% among films, against a bar of 2% and 22% for predicting no change", "least_change_taken_as_resolved": "4%"}, "mean coordination number": {"bar": "missed, with an error in a change of 13% (15% among films), against a bar of 10% and 69% for predicting no change", "least_change_taken_as_resolved": "17%"}}}, "atoms_in_the_cell": {"Ga": 11, "In": 23, "O": 59, "Sn": 4}, "density_g_per_cm3": 6.434, "youngs_modulus_gpa": 119.995, "mean_coordination": 5.368, "mean_bond_length_angstrom": 2.098, "formation_energy_ev_per_atom": -1.815, "static_dielectric_constant": 14.542, "refractive_index": 2.13, "bulk_modulus_gpa": 103.925, "shear_modulus_gpa": 45.885, "electronic_dielectric_constant": 4.291, "hse06_gap_between_levels_at_gamma_ev": 2.437, "failures": [], "structure_from_the_learned_potential": {"cubic_cell_side_angstrom": 10.788, "positions_angstrom": {"Ga": [[2.1, 9.112, 1.777], [7.799, 5.309, 6.751], [1.683, 9.91, 7.858], [10.065, 0.147, 1.2], [0.937, 5.88, 8.43], [8.898, 5.215, 3.632], [1.267, 1.545, 5.859], [4.27, 9.307, 6.252], [9.374, 3.348, 1.455], [3.9, 7.539, 3.384], [6.128, 2.245, 1.242]], "In": [[0.79, 1.498, 2.948], [7.851, 0.71, 9.626], [0.684, 6.325, 1.919], [4.214, 5.991, 6.779], [5.667, 10.138, 1.679], [6.475, 8.493, 8.874], [5.238, 5.619, 0.531], [8.204, 1.777, 3.571], [2.475, 4.433, 3.863], [8.795, 2.4, 7.048], [3.213, 3.157, 0.788], [0.067, 4.388, 5.986], [10.255, 8.364, 10.201], [2.732, 2.96, 7.928], [3.132, 7.765, 9.859], [8.531, 5.43, 9.609], [1.306, 7.444, 5.225], [9.057, 8.996, 3.552], [9.301, 8.85, 6.859], [7.956, 7.287, 1.345], [6.531, 0.251, 6.533], [4.051, 1.469, 3.998], [4.36, 0.249, 9.631]], "O": [[6.226, 10.206, 10.374], [10.436, 8.737, 5.115], [9.621, 5.257, 1.944], [8.049, 6.949, 3.711], [6.73, 5.067, 8.346], [4.678, 0.229, 5.533], [6.683, 2.485, 10.271], [1.992, 0.663, 4.458], [5.091, 6.3, 2.627], [2.074, 2.396, 9.995], [9.557, 3.85, 10.479], [8.02, 7.16, 6.813], [7.28, 5.512, 0.596], [8.18, 7.599, 9.89], [4.317, 4.257, 10.082], [2.727, 9.744, 9.397], [1.702, 0.935, 7.509], [0.401, 6.319, 6.748], [7.872, 9.963, 7.972], [2.593, 2.526, 2.701], [7.314, 9.041, 2.214], [5.17, 3.76, 1.792], [3.947, 8.972, 1.932], [5.104, 7.443, 10.229], [1.557, 7.89, 0.437], [0.622, 5.561, 4.105], [8.023, 1.962, 1.496], [5.363, 7.698, 6.967], [0.105, 9.032, 8.251], [1.097, 10.567, 1.636], [2.484, 8.902, 6.476], [4.384, 4.085, 7.31], [2.365, 5.06, 1.753], [9.124, 4.382, 7.758], [4.978, 8.484, 4.56], [8.888, 4.693, 5.35], [2.708, 6.421, 8.38], [9.676, 1.476, 8.743], [10.663, 1.898, 0.858], [10.391, 2.243, 5.79], [1.971, 3.349, 5.772], [3.231, 6.288, 4.912], [4.361, 3.529, 4.469], [6.966, 1.874, 7.896], [5.91, 1.109, 2.897], [5.134, 9.96, 7.873], [7.67, 9.399, 5.273], [6.192, 5.613, 5.408], [10.042, 2.925, 3.189], [1.999, 7.854, 3.178], [9.969, 7.983, 1.702], [4.463, 1.216, 0.729], [9.249, 10.172, 10.629], [0.902, 3.982, 8.259], [7.516, 3.96, 3.23], [4.368, 1.841, 8.423], [7.653, 1.611, 5.459], [9.607, 0.169, 3.011], [10.593, 6.329, 9.772]], "Sn": [[5.732, 4.622, 3.616], [5.679, 3.346, 8.741], [0.139, 2.646, 9.716], [6.708, 7.617, 5.246]]}}, "structure_relaxed_by_dft": {"cubic_cell_side_angstrom": 10.76, "positions_angstrom": {"Ga": [[2.083, 9.116, 1.791], [7.774, 5.281, 6.715], [1.677, 9.878, 7.846], [10.019, 0.178, 1.203], [0.949, 5.887, 8.426], [9.126, 5.131, 3.65], [1.275, 1.508, 5.825], [4.269, 9.257, 6.245], [9.266, 3.382, 1.414], [3.885, 7.504, 3.364], [6.086, 2.204, 1.232]], "In": [[0.766, 1.538, 2.943], [7.822, 0.725, 9.608], [0.7, 6.341, 1.84], [4.217, 5.974, 6.754], [5.688, 10.063, 1.701], [6.462, 8.472, 8.875], [5.211, 5.599, 0.525], [8.179, 1.805, 3.562], [2.463, 4.431, 3.861], [8.754, 2.395, 7.001], [3.196, 3.149, 0.792], [0.059, 4.35, 6.043], [10.204, 8.36, 10.191], [2.725, 2.952, 7.918], [3.131, 7.76, 9.839], [8.497, 5.44, 9.563], [1.276, 7.44, 5.208], [9.05, 8.997, 3.552], [9.264, 8.845, 6.854], [7.995, 7.148, 1.432], [6.488, 0.26, 6.523], [4.043, 1.468, 3.981], [4.338, 0.253, 9.626]], "O": [[6.206, 10.187, 10.376], [10.421, 8.767, 5.124], [9.592, 5.314, 1.842], [8.135, 6.884, 3.741], [6.689, 5.067, 8.303], [4.647, 0.217, 5.513], [6.644, 2.487, 10.24], [1.994, 0.634, 4.41], [5.113, 6.283, 2.624], [2.056, 2.395, 9.972], [9.482, 3.826, 10.4], [8.032, 7.128, 6.779], [7.244, 5.454, 0.563], [8.165, 7.575, 9.88], [4.282, 4.24, 10.039], [2.698, 9.734, 9.401], [1.701, 0.938, 7.496], [0.397, 6.308, 6.733], [7.839, 9.946, 7.963], [2.57, 2.553, 2.709], [7.302, 8.937, 2.243], [5.166, 3.742, 1.785], [3.936, 8.945, 1.938], [5.095, 7.427, 10.215], [1.561, 7.887, 0.438], [0.474, 5.535, 4.07], [7.998, 1.909, 1.465], [5.378, 7.669, 6.954], [0.093, 9.004, 8.247], [1.09, 10.578, 1.629], [2.47, 8.863, 6.461], [4.361, 4.061, 7.264], [2.389, 5.086, 1.757], [9.11, 4.371, 7.756], [4.971, 8.433, 4.551], [8.841, 4.553, 5.355], [2.725, 6.409, 8.357], [9.651, 1.461, 8.693], [10.626, 1.933, 0.863], [10.355, 2.182, 5.744], [1.956, 3.335, 5.734], [3.175, 6.257, 4.898], [4.385, 3.523, 4.446], [6.939, 1.882, 7.872], [5.892, 1.081, 2.892], [5.103, 9.927, 7.877], [7.648, 9.385, 5.262], [6.185, 5.586, 5.386], [9.994, 3.012, 3.164], [1.974, 7.829, 3.174], [9.968, 8.019, 1.703], [4.407, 1.229, 0.744], [9.208, 10.167, 10.599], [0.9, 3.981, 8.231], [7.577, 3.973, 3.158], [4.358, 1.827, 8.395], [7.586, 1.623, 5.43], [9.589, 0.211, 3.031], [10.594, 6.314, 9.797]], "Sn": [[5.783, 4.595, 3.588], [5.658, 3.343, 8.702], [0.122, 2.63, 9.682], [6.726, 7.585, 5.204]]}}, "run_times": ["melt and quench on the learned potential PET-MAD-S 1.6 (102 atoms): 11,871 s on 4 vCPUs (AMD EPYC).", "r²SCAN response to a field in our DFT code, 4 runs (97 to 102 atoms): 27 to 35 s each on one H100."]}